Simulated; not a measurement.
{"formula": "AgSbAsO6", "space_group": "C2/c", "property": "band gap", "method": {"name": "HSE06, without phonons or spin–orbit coupling, but for the values that name the coupling", "program": "dft", "known_error": "We have no test on such magnets, and in our tests on 44 magnetic insulators of 3d metals HSE06 missed the measured gap by 0.7 eV on average."}, "notes": ["HSE06's band edges were sought on its k-mesh, at points where the ground state's bands lie at or near their edges, and where its own levels pointed to a narrower gap. So a place that symmetry doesn't fix is usually taken from those bands, and is only rough.", "That is with the moments along c, and is only an estimate, since a magnet's band edges may be other states in the two methods.", "Coordinates of k are in the reciprocal axes of the conventional cell.", "The remaining notes are on the crystal's structure and ground state.", "r²SCAN can choose the wrong magnetic order, or give one to a crystal that really has none."], "caution": "The crystal's structure or ground state is in some doubt; see the notes after the results.", "structure": {"cell": {"a": 5.004, "b": 8.95, "c": 9.625, "beta": 92.28}, "sites": [["Ag", "4a", 0, 0, 0], ["Sb", "4e", 0, 0.3023, 0.25], ["As", "4e", 0, 0.6346, 0.25], ["O", "8f", 0.1413, 0.4793, 0.3564], ["O", "8f", 0.1788, 0.2282, 0.8565], ["O", "8f", 0.2055, 0.1496, 0.3625]], "relaxed_in": "r²SCAN", "starting_structure": "a calculated one from the Alexandria database"}, "values": {"band_gap_eV": 1.94, "gap_type": "indirect", "valence_top_at": "near k = (0.33, 1, 0.27)", "conduction_bottom_at": "near k = (0.25, 0.25, −0.25)", "least_direct_gap_eV": 2.05, "band_gap_with_spin_orbit_eV": 1.94, "sizes_of_the_largest_moments_within_atomic_spheres_μB": {"Ag": 0.56}}, "ground_state": {"method": "r²SCAN", "program": "dft", "energy_above_hull_meV_per_atom": 33, "band_gap_eV": 0.61, "band_gap_with_spin_orbit_eV": 0.6, "magnetic_order": "antiferromagnetic"}, "notes_on_the_results": {"notes": ["Spin–orbit coupling doesn't change the gap in r²SCAN on this structure, and so is taken not to change HSE06's.", "The remaining notes are on the crystal's structure and ground state.", "The crystal's relaxation began in space group P-31c with 18 atoms in the primitive cell, and didn't keep that symmetry.", "Against the structure on which the magnetic orders were first compared, the lowest one's relaxation strains the crystal by up to 2.6% and shifts atoms by up to 0.34 Å."]}, "run_times": {"this_property": ["HSE06 single point with band energies (18 atoms, 32 k-points, bands at 6 k-points, spin-polarised): 61 s on 16 vCPUs (AMD EPYC)."]}}